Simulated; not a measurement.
{"formula": "Li7VAs4", "space_group": "C2/c", "property": "Bader charges", "method": {"name": "r²SCAN, with Bader's analysis of the density", "program": "our DFT code", "known_error": "In our tests on over 100 crystals, our DFT code's and VASP's mean charges of an element differed by 0.01 e in the median, and by about 0.3 e at most, in perchlorates, where our DFT code's match a calculation with all the electrons."}, "notes": ["A Bader charge is not an oxidation state: in a salt it's usually smaller, and in an alloy it also counts how the atoms share the space.", "Our own script averages the atoms' charges, and gives any maximum of the density on a bond between two like atoms of a non-metal or metalloid to those atoms.", "The remaining notes are on the crystal's structure and ground state.", "The gap in r²SCAN is typically 20 to 30% too narrow, by our tests."], "values": {"mean_charges_e": {"Li": 0.86, "V": 1.24, "As": -1.82}, "mean_basin_volumes_Å3": {"Li": 3.8, "V": 12.1, "As": 43.8}}, "structure": {"cell": {"a": 13.306, "b": 6.031, "c": 11.94, "beta": 116.71}, "sites": [["Li", "4e", 0, 0.2387, 0.25], ["Li", "8f", 0.0009, 0.2503, 0.0083], ["Li", "8f", 0.2404, 0.2272, 0.1212], ["Li", "8f", 0.2502, 0.2738, 0.6241], ["V", "4e", 0, 0.7391, 0.25], ["As", "8f", 0.1171, 0.0392, 0.6941], ["As", "8f", 0.1163, 0.4828, 0.923]], "relaxed_in": "r²SCAN", "starting_structure": "a calculated one from the Materials Project"}, "ground_state": {"method": "r²SCAN", "program": "our DFT code", "energy_above_hull_meV_per_atom": 0, "magnetic_order": "none"}, "run_times": {"this_property": ["Our DFT code, r²SCAN single point with Bader charges (24 atoms, 100 k-points): 18 s on 16 vCPUs (Intel Xeon)."]}}